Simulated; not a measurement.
{"series": "Capture at the (-1/-2) level of Mg_Al in wurtzite AlN, alone and with a neighbouring defect", "what_changes": "the neighbour", "about": "These values are gathered from the members' own records, and the series may have further members that aren't given here. A pair of members is compared in the methods that have both. The methods disagree on it if two put it in opposite orders, each by more than any stated margin, and it's otherwise too close to tell if one is within that margin. Signs are counted likewise. A percentage is null where the mean size is within the margin. Agreement between methods doesn't show that they're right.", "quantities": [{"quantity": "the level above the valence band, in eV", "methods_and_checks": ["DFT, in supercells of 120 to 224 sites, with the screened hybrid HSE06, r²SCAN with 1/ε∞ of exact exchange (DD-r²SCAN), the middle-range hybrid HISS and plain r²SCAN. Each has its own band edges and its own curves, along the line between the two charges' minima. A small v is a vacancy. HSE06's levels passed their lab check, missing 55 measured ones, mostly in Si, Ge and GaN, by 0.13 eV on average (10% of the gap), while HISS's and r²SCAN's failed it. HSE06's differences within a host missed by 0.14 eV, nearly their own mean size, its only three in oxides were about 0.4 eV too shallow, and no gate oxide or silicon nitride was checked."], "members": [{"member": "Mg_Al–v_Al", "note": "Its own record has further notes.", "HSE06": 2.27, "DD-r²SCAN": 2.82, "HISS": 2.76, "r²SCAN": 1.81}, {"member": "Mg_Al–v_N", "note": "Its own record has further notes.", "HSE06": 5.39, "DD-r²SCAN": 6.07, "HISS": 6.04, "r²SCAN": 4.9}, {"member": "Mg_Al–H_i", "note": "-1 is never the stable charge. Its own record has further notes.", "HSE06": 2.89, "DD-r²SCAN": 3.38, "HISS": 3.29, "r²SCAN": 2.37}, {"member": "Li_Al–Mg_Al", "note": "Its own record has further notes.", "HSE06": 1.58, "DD-r²SCAN": 2.13, "HISS": 2.07, "r²SCAN": 1.11}, {"member": "Be_Al–Mg_Al", "note": "Its own record has further notes.", "DD-r²SCAN": 2.16, "HISS": 2.08, "r²SCAN": 1.19}, {"member": "C_N–Mg_Al", "note": "Its own record has further notes.", "HSE06": 3.05, "DD-r²SCAN": 3.65, "HISS": 3.62, "r²SCAN": 2.56}, {"member": "Mg_Al–Mg_Al", "note": "Its own record has further notes.", "HSE06": 1.57, "DD-r²SCAN": 2.1, "HISS": 2.03, "r²SCAN": 1.13}, {"member": "Ca_Al–Mg_Al", "note": "Its own record has further notes.", "HSE06": 1.94, "DD-r²SCAN": 2.51, "HISS": 2.43, "r²SCAN": 1.47}, {"member": "Mg_Al–Zn_Al", "note": "Its own record has further notes.", "HSE06": 1.71, "DD-r²SCAN": 2.23, "HISS": 2.14, "r²SCAN": 1.33}, {"member": "Ge_Al–Mg_Al", "note": "-1 is never the stable charge. Its own record has further notes.", "HSE06": 4.74, "DD-r²SCAN": 5.31, "HISS": 5.24, "r²SCAN": 4.21}]}, {"quantity": "the mean of the two charges' relaxation energies, in eV", "methods_and_checks": ["DFT, in supercells of 120 to 224 sites, with the screened hybrid HSE06, r²SCAN with 1/ε∞ of exact exchange (DD-r²SCAN), the middle-range hybrid HISS and plain r²SCAN. Each has its own band edges and its own curves, along the line between the two charges' minima. A small v is a vacancy. These missed their lab check: 20 in HSE06, mostly in GaN, were too large by 0.17 eV on average (53% of their mean), as an offset and not a factor, though changes within a host were good to 28%."], "members": [{"member": "Mg_Al–v_Al", "note": "Its own record has further notes.", "HSE06": 0.61, "DD-r²SCAN": 0.72, "r²SCAN": 0.52}, {"member": "Mg_Al–v_N", "note": "Its own record has further notes.", "HSE06": 0.74, "DD-r²SCAN": 0.79, "HISS": 0.81, "r²SCAN": 0.73}, {"member": "Mg_Al–H_i", "note": "-1 is never the stable charge. Its own record has further notes.", "HSE06": 1.37, "DD-r²SCAN": 1.48, "HISS": 1.55, "r²SCAN": 1.28}, {"member": "Li_Al–Mg_Al", "note": "Its own record has further notes.", "HSE06": 0.81, "DD-r²SCAN": 0.92, "HISS": 1.0}, {"member": "Be_Al–Mg_Al", "note": "Its own record has further notes.", "HSE06": 0.76, "DD-r²SCAN": 0.86, "HISS": 0.95}, {"member": "C_N–Mg_Al", "note": "Its own record has further notes.", "HSE06": 0.79, "DD-r²SCAN": 0.84, "HISS": 0.86, "r²SCAN": 0.76}, {"member": "Mg_Al–Mg_Al", "note": "Its own record has further notes.", "HSE06": 0.71, "DD-r²SCAN": 0.81, "r²SCAN": 0.55}, {"member": "Ca_Al–Mg_Al", "note": "Its own record has further notes.", "HSE06": 0.78, "DD-r²SCAN": 0.85, "HISS": 0.89, "r²SCAN": 0.65}, {"member": "Mg_Al–Zn_Al", "note": "Its own record has further notes.", "HSE06": 0.66, "DD-r²SCAN": 0.75, "HISS": 0.84, "r²SCAN": 0.51}, {"member": "Ge_Al–Mg_Al", "note": "-1 is never the stable charge. Its own record has further notes.", "HSE06": 1.53, "HISS": 1.71, "r²SCAN": 1.45}]}, {"quantity": "the classical barrier to capturing an electron, in eV, where the level is in the gap and the curves give one under 2.5", "methods_and_checks": ["DFT, in supercells of 120 to 224 sites, with the screened hybrid HSE06, r²SCAN with 1/ε∞ of exact exchange (DD-r²SCAN), the middle-range hybrid HISS and plain r²SCAN. Each has its own band edges and its own curves, along the line between the two charges' minima. A small v is a vacancy. These missed their lab check: half of 16 in HSE06 were 0.12 to 2.3 eV where the measured activation energy is under 0.09, so a high one doesn't show that the real capture is slow."], "members": [{"member": "Mg_Al–v_Al", "note": "Its own record has further notes. HSE06's is over 2.5."}, {"member": "Mg_Al–v_N", "note": "Its own record has further notes.", "DD-r²SCAN": 0.01, "HISS": 0.02}, {"member": "Mg_Al–H_i", "note": "-1 is never the stable charge. Its own record has further notes."}, {"member": "Li_Al–Mg_Al", "note": "Its own record has further notes. HSE06's is over 2.5."}, {"member": "Be_Al–Mg_Al", "note": "Its own record has further notes. HSE06's is over 2.5."}, {"member": "C_N–Mg_Al", "note": "Its own record has further notes."}, {"member": "Mg_Al–Mg_Al", "note": "Its own record has further notes. HSE06's is over 2.5."}, {"member": "Ca_Al–Mg_Al", "note": "Its own record has further notes. HSE06's is over 2.5."}, {"member": "Mg_Al–Zn_Al", "note": "Its own record has further notes. HSE06's is over 2.5."}, {"member": "Ge_Al–Mg_Al", "note": "-1 is never the stable charge. Its own record has further notes."}]}, {"quantity": "the classical barrier to capturing a hole, in eV, where the level is in the gap and the curves give one under 2.5", "methods_and_checks": ["DFT, in supercells of 120 to 224 sites, with the screened hybrid HSE06, r²SCAN with 1/ε∞ of exact exchange (DD-r²SCAN), the middle-range hybrid HISS and plain r²SCAN. Each has its own band edges and its own curves, along the line between the two charges' minima. A small v is a vacancy. These missed their lab check: half of 16 in HSE06 were 0.12 to 2.3 eV where the measured activation energy is under 0.09, so a high one doesn't show that the real capture is slow."], "members": [{"member": "Mg_Al–v_Al", "note": "Its own record has further notes. HSE06's and r²SCAN's rest on an extended curve."}, {"member": "Mg_Al–v_N", "note": "Its own record has further notes. HSE06's is over 2.5."}, {"member": "Mg_Al–H_i", "note": "-1 is never the stable charge. Its own record has further notes. DD-r²SCAN's, HISS's and r²SCAN's rest on an extended curve."}, {"member": "Li_Al–Mg_Al", "note": "Its own record has further notes. HSE06's is 0.2 to 0.5, by where the extension begins. DD-r²SCAN's and HISS's rest on an extended curve. In HSE06 the range of the hole's barrier includes an extension from a point at which two orbitals seem to mix, which tends to be too high."}, {"member": "Be_Al–Mg_Al", "note": "Its own record has further notes. HSE06's is 0.3 to 0.6, by where the extension begins. r²SCAN's rests on an extended curve. In HSE06 the range of the hole's barrier includes an extension from a point at which two orbitals seem to mix, which tends to be too high."}, {"member": "C_N–Mg_Al", "note": "Its own record has further notes. HSE06's, HISS's and r²SCAN's rest on an extended curve."}, {"member": "Mg_Al–Mg_Al", "note": "Its own record has further notes. HSE06's is 0.4 to 0.6, by where the extension begins. r²SCAN's rests on an extended curve. In HSE06 the range of the hole's barrier includes an extension from a point at which two orbitals seem to mix, which tends to be too high."}, {"member": "Ca_Al–Mg_Al", "note": "Its own record has further notes. HSE06's, DD-r²SCAN's, HISS's and r²SCAN's rest on an extended curve."}, {"member": "Mg_Al–Zn_Al", "note": "Its own record has further notes. HSE06's, HISS's and r²SCAN's rest on an extended curve."}, {"member": "Ge_Al–Mg_Al", "note": "-1 is never the stable charge. Its own record has further notes. HSE06's is over 2.5."}]}]}